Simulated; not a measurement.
{"formula": "CaLa2In", "space_group": "P4/mmm", "property": "plasma frequency and Fermi velocity", "method": {"name": "r²SCAN", "program": "The DFT code and BoltzTraP2 26.3.1", "known_error": "In our tests on 28 metals, its plasma frequencies missed the measured ones by 13% in the median and were mostly too high, most of all in the magnets Fe and FeSn, at 1.7 and 2.6 times the measured."}, "notes": ["BoltzTraP2 interpolated the bands from 150 irreducible k-points. The sums over the Fermi surface are at 300 K, without spin–orbit coupling. The plasma frequency is Drude's, unscreened. All electrons are taken to have one mean free path λ, which isn't calculated. Correlations that make electrons heavier are left out."], "values": {"plasma_frequency_eV": 2.87, "rms_fermi_velocity_1e5_m_per_s": 3.55, "resistivity_times_mean_free_path_1e-16_ohm_m2": 22.2, "lowest_plasma_frequency_eV": 1.72, "highest_plasma_frequency_eV": 3.29, "resistivity_times_mean_free_path_along_best_axis_1e-16_ohm_m2": 17.4, "resistivity_times_mean_free_path_along_worst_axis_1e-16_ohm_m2": 50.4}, "structure": {"cell": {"a": 5.102, "c": 5.073}, "sites": [["Ca", "1a", 0, 0, 0], ["La", "2e", 0, 0.5, 0.5], ["In", "1c", 0.5, 0.5, 0]], "relaxed_in": "r²SCAN", "starting_structure": "a calculated one from the Alexandria database"}, "ground_state": {"method": "r²SCAN", "program": "dft", "energy_above_hull_meV_per_atom": 94, "magnetic_order": "none"}, "notes_on_the_results": {"notes": ["The plasma frequency is 3.29 eV in the ab plane and 1.72 along c, with a root mean square of 2.87. On their own k-mesh, these sums have 0.82 states per eV and atom at the Fermi level.", "The resistivity times λ is 17.4 × 10⁻¹⁶ Ω m² in the ab plane and 50.4 along c, with a harmonic mean of 22.2."]}, "run_times": {"this_property": ["r²SCAN single point with band energies, 3 runs (4 atoms, 320 k-points): from 14 s (bands at 150 k-points) to 23 s (bands at 320 k-points) on 4 vCPUs (Intel Xeon), summing to 54 s.", "BoltzTraP2, band interpolation and Boltzmann transport, 2 runs (4 atoms): 2 s (5 bands, 70 irreducible k-points) and 4 s (6 bands, 150 irreducible k-points) on 4 vCPUs (AMD EPYC).", "Together these used 4.0 vCPU-minutes."]}}